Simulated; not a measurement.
{"formula": "CeAgTeSe", "space_group": "R-3m", "property": "effective masses", "method": {"name": "r²SCAN+rVV10 without spin–orbit coupling or phonons, as the bare bands' conductivity masses, averaged over each edge's carriers at 300 K", "program": "The DFT code and BoltzTraP2 26.3.1"}, "notes": ["A carrier's mass is the harmonic mean over directions.", "The distance to the next band is the least at one k-point, among the states within 0.1 eV of the edge.", "The masses are averaged over magnetic domains.", "Spin–orbit coupling on its heavy atoms can change the masses markedly.", "The moments are held in their order, which a real crystal may have lost at 300 K. Another order, even of nearly the same energy, can halve or double a heavy mass.", "The remaining notes are on the crystal's structure and ground state.", "r²SCAN leaves the 4f electron of trivalent Ce at the Fermi level, which can make an insulator a metal. A partly filled 4f shell has several states in r²SCAN, and a calculation can end in one that is up to 0.1 eV per atom above the lowest.", "r²SCAN+rVV10 can choose the wrong magnetic order, or give one to a crystal that really has none."], "caution": "Some of these results are doubtful; see the notes after them.", "values": {"electron_mass_mₑ": 20, "electron_masses_by_direction_mₑ": {"in the ab plane": 20, "along c": 23}, "electron_density_of_states_mass_mₑ": 18, "effective_density_of_conduction_states_at_300_K_per_cm3": 1.9e+21, "distance_to_the_next_conduction_band_of_its_spin_eV": 0.0, "hole_mass_mₑ": 14, "hole_masses_by_direction_mₑ": {"in the ab plane": 13, "along c": 18}, "hole_density_of_states_mass_mₑ": 8.9, "effective_density_of_valence_states_at_300_K_per_cm3": 6.7e+20, "distance_to_the_next_valence_band_of_its_spin_eV": 0.05}, "structure": {"cell": {"a": 4.735, "c": 35.374}, "sites": [["Ag", "6c", 0, 0, 0.1938], ["Ce", "6c", 0, 0, 0.3897], ["Te", "6c", 0, 0, 0.1128], ["Se", "6c", 0, 0, 0.303]], "relaxed_in": "r²SCAN+rVV10", "starting_structure": "a calculated one from the Alexandria database"}, "ground_state": {"method": "r²SCAN+rVV10", "program": "dft", "energy_above_hull_meV_per_atom": 46, "magnetic_order": "antiferromagnetic", "kind_of_order_is_decided_in_this_method": false}, "notes_on_the_results": {"notes": ["The gap of these bands, 0.82 eV, is well under HSE06's, 2.23, so their edges may be other states than the real ones, or have other shapes.", "The conduction band may be cerium's 4f, which r²SCAN misplaces.", "The magnetic cell is twice as large as the crystal's primitive cell. That folds the bands, so the next band can be the same one, brought from another wavevector.", "A check of the slopes at some points suggests that the interpolation makes the electrons about 9% too heavy.", "The remaining notes are on the crystal's structure and ground state.", "The magnetic order is undecided, since the lowest states are too close to rank with confidence.", "Beside the open 4f shell of trivalent Ce, the gap in r²SCAN+rVV10 usually opens at the 4f levels, and one of this size was typically a third of HSE06's in our tests."], "on_the_method": {"known_error": "We have no test on magnets or on bands as narrow as its electrons' and holes', whose masses depend strongly on the functional, and whose real carriers often hop as small polarons."}}, "run_times": {"this_property": ["r²SCAN+rVV10 single point with band energies, 6 runs (16 atoms, 84 k-points, spin-polarised): from 4.7 min (bands at 39 k-points) to 19 min (bands at 320 k-points) on 16 vCPUs, summing to 55 min.", "BoltzTraP2, band interpolation and Boltzmann transport (16 atoms, 18 bands, 220 irreducible k-points): 4 s on 4 vCPUs (AMD EPYC).", "Together these used 15 vCPU-hours."]}}